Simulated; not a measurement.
{"material": "amorphous SiO₂/largely crystalline HfO₂ with an oxide layer of 50% Ti and 50% U", "family": "dipole layers between amorphous silica and largely crystalline hafnia", "design": {"dopant": "U", "codopant": "Ti", "share": 50}, "added_cations_1e14_per_cm2": {"Ti": 3.63, "U": 3.63}, "method": "Learned potentials made this structure. NEP89 quenched the two films, and PET-MAD relaxed them, and then, with every mass set to 25 u, melted the middle of the stack at 5000 K, held it at 3200 K for 4.5 ps, cooled it to 1400 K in 9 ps and then to 100 K, and relaxed it. r²SCAN at 500 eV (PAW, Γ point, dipole correction) then relaxed it for up to 12 steps, towards 0.12 eV/Å. Atoms tagged 0 stayed where the potentials put them, and those tagged 2 moved as one body. The undoped stacks' and crystalline oxides' values were calculated beforehand in the DFT code, with the same PAW files. A threshold shift is the vacuum step of a blank, which is the same stack with a layer of HfO₂, less this stack's.", "check_against_measurements": "This method missed its check: for six elements, differences between mean shifts were 0.32 V off, where 0.25 was allowed and predicting no change gives 0.44. That supports a large change's direction, and not its size. The other quantities are unchecked. Measured with Ti alone, in other stacks: about +0.25 V for 1 nm of its oxide (Maeng et al., Applied Physics Letters 96, 082905, 2010). No measured shift was compared for U.", "limits": "There is no silicon channel, gate metal or fixed charge, and the layer was put at the interface by hand. The potentials have no explicit long-range electrostatics. PET-MAD's energies favour large dipoles more than r²SCAN's do, so it probably exaggerates differences between layers. The slab's free faces can set its gap. The melt's height is fixed by an assumed volume for each oxide, which the added thickness mostly repeats.", "note": "This is one small glass. Its step scatters from glass to glass by 0.6 to 1.2 V, depending on the layer, so only the mean of many is a prediction. A state's shares are as the DFT code divides it among the atoms, and another division would give other shares.", "zero_of_the_shifts": "The blank only adds HfO₂ to HfO₂, which should shift nothing, yet its vacuum step lies 0.26 ± 0.05 V from that of the stack with no layer, for an unknown cause. So the zero of these shifts is unsure by about that much, and those from the blank were mostly more negative than the measured ones. This layer's mean shift is negative from the blank and positive from the stack with no layer, so the calculation doesn't show which way it moves a threshold.", "threshold_shift_of_all_cells_V": {"mean": -0.193, "standard_error": 0.068, "cells": 116, "mean_from_the_stack_with_no_layer": 0.072}, "r2SCAN": {"vacuum_step_hafnia_less_silica_eV": -0.695, "slab_gap_eV": 1.61, "highest_filled_state_shares": {"Si": 0.0, "O": 0.94, "Hf": 0.03, "U": 0.01, "Ti": 0.02}, "lowest_empty_state_shares": {"Si": 0.0, "O": 0.1, "Hf": 0.0, "U": 0.89, "Ti": 0.01}, "threshold_shift_V": -0.553, "largest_force_left_eV_per_angstrom": 0.309, "dopants": {"Ti": {"effective_coordination_number": 4.73, "oxygen_bond_angstrom": 1.888, "share_of_its_oxygens_on_Si": 0.0, "share_of_its_oxygens_on_Hf": 0.79}, "U": {"effective_coordination_number": 3.34, "oxygen_bond_angstrom": 1.928, "share_of_its_oxygens_on_Si": 0.0, "share_of_its_oxygens_on_Hf": 0.43}}, "Si_O_Si_bridges": 47, "oxygens_on_one_Si": 2, "O_O_bonds": 0}, "structure_from_the_learned_potentials": {"cell_angstrom": [10.5, 10.5, 30.0], "elements": "Si O O O O O O Si O Si O O Si O Si Si O O O O O O O Si O Si Si Si O Si O O Si O Si O O O Si Si O O O O O O Si Si O O O O O O Si Si O O O O O Si Si O O O O Si O Si O Si Hf O O Hf O O Hf Hf Hf O O Hf O O Hf O O O O O O Hf Hf O O Hf O O O O O O O O Hf O O Hf O O Hf Hf O O Hf O O O O O O Hf O Hf O O O Hf O O O Hf Hf Hf Hf O O O O O Hf Hf U O Ti O O O Ti O O Ti O O U O O O O O U O O Ti U O O O O O", "tags": "1110101010101110100110010101011000111110100101100001110011010011010000012111122211122211212122121112111211122212212212112221211112122121212122221111111111111111111111111111", "positions_angstrom": [[7.288, 3.835, 11.816], [2.659, 10.229, 11.382], [4.499, 4.26, 20.68], [4.388, 4.452, 6.23], [2.471, 7.551, 11.664], [7.135, 4.186, 6.163], [2.218, 2.334, 11.947], [8.097, 5.47, 6.539], [7.082, 2.286, 12.198], [2.338, 1.19, 5.975], [6.386, 1.137, 9.99], [5.652, 2.505, 7.608], [5.563, 7.226, 9.756], [7.012, 6.499, 10.007], [9.932, 5.047, 12.709], [0.326, 8.301, 8.6], [8.212, 8.41, 11.792], [5.387, 7.601, 8.208], [7.51, 8.94, 7.141], [6.504, 10.173, 12.412], [3.96, 5.91, 12.912], [2.685, 3.723, 7.942], [7.8, 0.941, 7.732], [1.456, 3.512, 11.128], [9.202, 10.196, 5.586], [6.176, 1.06, 11.618], [0.176, 9.542, 5.917], [3.254, 6.158, 11.469], [9.549, 5.746, 5.838], [3.206, 1.244, 11.258], [9.991, 6.446, 11.906], [5.148, 8.707, 5.946], [6.307, 1.23, 8.379], [0.181, 9.492, 7.531], [1.816, 8.896, 11.065], [5.998, 4.773, 11.987], [9.642, 7.992, 9.669], [4.308, 6.348, 10.254], [7.364, 5.128, 9.24], [5.132, 10.328, 6.202], [8.351, 4.558, 12.847], [1.743, 5.409, 6.002], [5.978, 4.854, 8.444], [2.325, 4.885, 11.084], [0.517, 6.892, 7.809], [3.378, 1.692, 9.69], [5.55, 5.799, 13.193], [0.481, 6.482, 6.235], [0.49, 7.967, 5.45], [2.345, 2.781, 5.517], [3.814, 0.568, 5.657], [5.7, 8.527, 10.706], [1.656, 8.697, 9.458], [0.072, 3.868, 11.837], [2.765, 4.144, 6.372], [6.256, 7.944, 6.877], [7.802, 3.977, 10.286], [5.927, 4.973, 14.545], [8.501, 5.274, 8.114], [4.635, 1.383, 11.963], [6.557, 0.323, 5.54], [7.849, 10.387, 6.47], [6.641, 8.583, 12.035], [0.332, 8.985, 11.71], [1.267, 0.123, 5.345], [1.087, 2.86, 9.678], [5.297, 0.058, 7.828], [2.272, 2.344, 8.688], [1.971, 1.234, 7.558], [5.749, 4.013, 7.054], [7.004, 6.656, 6.259], [9.65, 7.942, 11.308], [9.953, 2.437, 24.22], [4.54, 0.717, 20.666], [7.209, 7.466, 21.071], [0.574, 6.093, 20.512], [8.208, 6.284, 15.43], [3.555, 4.186, 24.646], [2.113, 7.684, 23.125], [4.704, 5.934, 24.213], [3.097, 4.502, 19.039], [9.466, 9.426, 19.068], [3.126, 3.267, 14.902], [9.951, 5.936, 24.228], [5.953, 5.935, 22.628], [5.995, 0.684, 24.594], [0.53, 2.286, 20.55], [6.986, 9.36, 19.4], [8.804, 7.687, 24.655], [9.614, 3.086, 19.445], [8.807, 0.693, 24.654], [3.971, 2.567, 18.902], [8.804, 4.185, 24.65], [4.702, 9.432, 24.218], [0.437, 9.489, 20.491], [0.703, 9.43, 22.643], [7.09, 4.243, 20.902], [7.99, 4.249, 18.893], [6.984, 2.402, 19.094], [0.746, 4.188, 24.593], [5.692, 1.8, 15.283], [6.673, 3.869, 16.923], [8.251, 8.071, 17.321], [3.231, 9.433, 22.831], [1.822, 6.22, 18.992], [9.739, 0.726, 20.735], [3.201, 7.84, 19.294], [8.482, 2.438, 22.831], [0.747, 0.686, 24.593], [7.368, 7.686, 23.121], [1.917, 7.728, 21.014], [3.555, 7.684, 24.645], [9.954, 9.436, 24.23], [5.734, 6.002, 20.526], [8.482, 9.438, 22.844], [3.227, 5.935, 22.829], [8.19, 0.556, 19.341], [0.71, 2.435, 22.637], [3.903, 4.648, 16.995], [1.858, 9.461, 19.075], [0.701, 5.939, 22.641], [3.234, 2.433, 22.836], [5.996, 4.191, 24.593], [5.586, 2.517, 20.521], [3.556, 0.682, 24.649], [8.371, 7.632, 19.456], [1.622, 4.157, 20.742], [4.427, 9.559, 18.884], [9.222, 4.186, 17.158], [7.369, 0.688, 23.126], [9.909, 7.754, 20.838], [8.48, 5.938, 22.84], [5.995, 7.681, 24.589], [1.576, 4.297, 15.562], [7.366, 4.188, 23.121], [3.092, 0.666, 19.142], [4.702, 2.435, 24.225], [0.513, 8.398, 16.431], [5.956, 2.441, 22.643], [8.961, 1.326, 17.477], [0.745, 7.687, 24.603], [5.956, 9.431, 22.636], [2.117, 4.184, 23.12], [2.118, 0.684, 23.122], [4.819, 3.31, 16.044], [3.325, 7.963, 17.216], [5.605, 9.596, 20.574], [4.706, 7.925, 20.754], [4.299, 6.105, 19.07], [2.036, 6.2, 15.276], [2.146, 7.897, 15.843], [1.887, 0.72, 20.981], [8.158, 2.634, 14.962], [7.604, 1.122, 16.19], [9.409, 5.754, 19.458], [8.137, 10.33, 15.18], [4.685, 9.719, 16.396], [10.384, 4.907, 14.258], [7.006, 0.721, 21.045], [6.419, 0.321, 17.279], [1.478, 4.026, 17.565], [0.379, 2.607, 15.791], [8.177, 4.456, 15.322], [3.533, 0.638, 16.992], [1.235, 1.714, 18.704], [0.041, 2.675, 17.508], [9.048, 8.43, 15.694], [6.979, 6.039, 18.908], [9.755, 8.38, 14.06], [3.189, 9.148, 14.997], [6.201, 7.322, 13.019], [5.886, 8.536, 15.753]]}, "structure_after_r2SCAN": {"cell_angstrom": [10.5, 10.5, 30.0], "elements": "Si O O O O O O Si O Si O O Si O Si Si O O O O O O O Si O Si Si Si O Si O O Si O Si O O O Si Si O O O O O O Si Si O O O O O O Si Si O O O O O Si Si O O O O Si O Si O Si Hf O O Hf O O Hf Hf Hf O O Hf O O Hf O O O O O O Hf Hf O O Hf O O O O O O O O Hf O O Hf O O Hf Hf O O Hf O O O O O O Hf O Hf O O O Hf O O O Hf Hf Hf Hf O O O O O Hf Hf U O Ti O O O Ti O O Ti O O U O O O O O U O O Ti U O O O O O", "tags": "1110101010101110100110010101011000111110100101100001110011010011010000012111122211122211212122121112111211122212212212112221211112122121212122221111111111111111111111111111", "positions_angstrom": [[7.28, 4.031, 11.954], [2.556, 10.299, 11.405], [4.011, 5.57, 21.007], [4.388, 4.452, 6.23], [2.415, 7.624, 11.702], [7.135, 4.186, 6.163], [2.247, 2.419, 11.957], [8.097, 5.47, 6.539], [7.004, 2.468, 12.253], [2.338, 1.19, 5.975], [6.407, 1.247, 9.989], [5.652, 2.505, 7.608], [5.569, 7.322, 9.77], [7.003, 6.572, 9.983], [9.949, 5.253, 12.629], [0.326, 8.301, 8.6], [8.158, 8.41, 11.788], [5.387, 7.601, 8.208], [7.51, 8.94, 7.141], [6.598, 10.336, 12.374], [3.884, 6.047, 12.972], [2.685, 3.723, 7.942], [7.8, 0.941, 7.732], [1.466, 3.59, 11.148], [9.202, 10.196, 5.586], [6.185, 1.213, 11.614], [0.176, 9.542, 5.917], [3.228, 6.251, 11.5], [9.549, 5.746, 5.838], [3.18, 1.285, 11.266], [9.912, 6.487, 11.604], [5.148, 8.707, 5.946], [6.307, 1.23, 8.379], [0.181, 9.492, 7.531], [1.742, 8.947, 11.092], [6.02, 4.985, 12.225], [9.56, 8.128, 9.578], [4.329, 6.464, 10.333], [7.351, 5.18, 9.252], [5.132, 10.328, 6.202], [8.409, 4.733, 12.928], [1.743, 5.409, 6.002], [5.978, 4.854, 8.444], [2.343, 4.962, 11.07], [0.517, 6.892, 7.809], [3.37, 1.689, 9.688], [5.466, 6.094, 13.303], [0.481, 6.482, 6.235], [0.49, 7.967, 5.45], [2.345, 2.781, 5.517], [3.814, 0.568, 5.657], [5.726, 8.676, 10.64], [1.626, 8.69, 9.488], [0.12, 3.977, 11.926], [2.765, 4.144, 6.372], [6.256, 7.944, 6.877], [7.752, 4.121, 10.4], [5.833, 5.59, 14.794], [8.501, 5.274, 8.114], [4.622, 1.39, 11.945], [6.557, 0.323, 5.54], [7.849, 10.387, 6.47], [6.616, 8.755, 12.003], [0.241, 9.011, 11.708], [1.267, 0.123, 5.345], [1.108, 2.905, 9.701], [5.297, 0.058, 7.828], [2.272, 2.344, 8.688], [1.971, 1.234, 7.558], [5.749, 4.013, 7.054], [7.004, 6.656, 6.259], [9.565, 8.012, 11.198], [9.434, 3.791, 24.581], [4.038, 2.055, 21.043], [6.729, 8.742, 21.428], [0.1, 7.421, 20.879], [8.307, 7.106, 15.284], [3.036, 5.54, 25.007], [1.594, 9.038, 23.486], [4.185, 7.288, 24.573], [2.686, 5.822, 19.373], [8.928, 10.739, 19.37], [2.92, 4.342, 15.396], [9.432, 7.29, 24.589], [5.434, 7.289, 22.988], [5.476, 2.038, 24.955], [0.058, 3.632, 20.929], [6.464, 10.58, 19.81], [8.284, 9.041, 25.016], [9.305, 4.574, 19.706], [8.288, 2.047, 25.015], [3.621, 3.86, 19.186], [8.285, 5.539, 25.011], [4.183, 10.786, 24.579], [-0.094, 10.855, 20.818], [0.184, 10.784, 23.004], [6.59, 5.604, 21.275], [7.552, 5.606, 19.201], [6.611, 3.775, 19.537], [0.227, 5.542, 24.954], [5.321, 2.725, 15.82], [6.546, 4.814, 17.185], [8.154, 8.895, 17.597], [2.712, 10.787, 23.192], [1.344, 7.502, 19.338], [9.242, 2.117, 20.978], [2.679, 9.158, 19.671], [7.963, 3.792, 23.192], [0.228, 2.04, 24.954], [6.849, 9.04, 23.482], [1.406, 9.069, 21.356], [3.036, 9.038, 25.006], [9.435, 10.79, 24.591], [5.264, 7.326, 20.887], [7.962, 10.792, 23.204], [2.708, 7.289, 23.19], [7.603, 1.82, 19.633], [0.191, 3.789, 22.998], [3.868, 5.843, 17.402], [1.362, 10.823, 19.428], [0.182, 7.293, 23.002], [2.715, 3.787, 23.197], [5.477, 5.545, 24.954], [5.147, 3.851, 20.892], [3.037, 2.037, 25.01], [7.893, 8.937, 19.794], [1.171, 5.506, 21.125], [3.948, 10.888, 19.246], [8.846, 5.682, 17.519], [6.85, 2.042, 23.487], [9.423, 9.11, 21.16], [7.961, 7.292, 23.201], [5.476, 9.035, 24.95], [1.339, 5.468, 15.702], [6.847, 5.542, 23.482], [2.619, 2.017, 19.526], [4.183, 3.789, 24.586], [0.183, 9.57, 16.386], [5.437, 3.795, 23.003], [8.639, 2.741, 17.882], [0.226, 9.041, 24.964], [5.437, 10.785, 22.997], [1.598, 5.538, 23.481], [1.599, 2.038, 23.483], [4.601, 4.344, 16.574], [2.864, 9.283, 17.583], [5.093, 10.91, 20.974], [4.182, 9.258, 21.134], [3.816, 7.455, 19.426], [1.85, 7.342, 15.556], [1.895, 9.094, 16.07], [1.39, 2.076, 21.336], [7.797, 3.492, 15.16], [7.337, 2.284, 16.672], [8.91, 7.081, 19.885], [7.907, 11.342, 15.858], [4.311, 10.996, 16.9], [10.513, 5.645, 14.07], [6.497, 2.026, 21.381], [6.207, 1.643, 17.917], [1.224, 5.316, 17.745], [-0.317, 4.194, 16.103], [8.172, 5.265, 15.521], [3.111, 1.91, 17.362], [0.856, 3.167, 19.087], [-0.332, 4.202, 17.962], [8.652, 9.349, 15.869], [6.476, 7.327, 19.227], [9.08, 9.587, 14.165], [3.004, 10.35, 15.332], [6.037, 7.622, 13.035], [5.552, 9.774, 16.444]]}, "run_times": ["melt and quench of 2 cells with the learned potential PET-MAD, 64 runs (172 atoms): 2,239 to 7,518 s each on 4 vCPUs (AMD EPYC, Intel Xeon).", "r²SCAN relaxation, 127 runs (172 atoms): 419 to 7,161 s each on 16 vCPUs (AMD EPYC, Intel Xeon).", "HSE06 single point, 3 runs (172 atoms): 728 to 854 s each on 16 vCPUs (AMD EPYC)."]}